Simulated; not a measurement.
{"formula": "Ag2CdSiTe2Se2", "space_group": "C2", "property": "point defect", "of": {"defect": "F on Te's site"}, "method": {"name": "HSE06 supercell at one k-point, with the atoms held where r²SCAN+rVV10 left them after a search in PBEsol, and corrected for its size", "program": "VASP 6.6.1, with our DFT code for the band gap and the permittivities, and pydefect 0.10.1 for the correction"}, "notes": ["Charges from +1 to −1 were calculated, in a supercell of 48 atoms whose images lie 11.4 Å apart. There, at one mean-value k-point, away from Γ, VASP relaxed twelve defect structures with PBEsol, and then, with r²SCAN+rVV10, the best at each charge that the defect held. A relaxation stops, often at its first step in the second functional, once it is predicted to gain under 4 meV more in the first or 8 meV in the second, and that gain is counted. One that runs out of steps may have up to 50 meV left. The size correction (after Kumagai and Oba) uses a static permittivity of 10.2 to 11.5 by axis.", "Only the nearest neighbours are listed, so longer bonds may be left out.", "A shallow level's depth isn't the hybrid's own, since the model takes its mass and permittivity from the study in r²SCAN.", "The remaining notes are on the crystal's structure and ground state.", "r²SCAN+rVV10 puts Cu's and Ag's filled d levels too high, so such a compound's gap is typically 0.6 to 1.1 eV too narrow, and can close.", "With spin–orbit coupling a gap in r²SCAN+rVV10 is usually too narrow, so it needn't be nearer the real one than the gap without."], "structure": {"cell": {"a": 13.541, "b": 6.044, "c": 6.004, "beta": 114.75}, "sites": [["Ag", "4c", 0.2487, 0, 0.2842], ["Cd", "2a", 0, 0.533, 0], ["Si", "2b", 0, 0.051, 0.5], ["Te", "4c", 0.1277, 0.8039, 0.8387], ["Se", "4c", 0.1102, 0.253, 0.3738]], "relaxed_in": "r²SCAN+rVV10", "starting_structure": "a calculated one from the Open Quantum Materials Database"}, "values": {"host_band_gap_eV": 1.33, "stable_charges": [1, 0], "transition_levels": [{"charges": "+1/0", "above_valence_band_eV": 1.31, "below_conduction_band_eV": 0.01, "kind": "shallow donor"}]}, "ground_state": {"method": "r²SCAN+rVV10", "program": "our DFT code", "energy_above_hull_meV_per_atom": 60, "magnetic_order": "none"}, "notes_on_the_results": {"notes": ["VASP then ran HSE06 on three of the defect's structures and on the perfect cell, with the atoms held. Those are the states that were stable in r²SCAN or might become so, and the hybrid hasn't tested any other charge. The valence-band top is the perfect cell's highest level, moved by r²SCAN's step from its k-point to the true top, and the gap of 1.3 eV is HSE06's by our DFT code. These values leave out spin–orbit coupling, which narrows the ground state's gap by 0.11 eV.", "As the Fermi level rises through the gap, the defect's charge goes from +1 to 0. (+1/0) is shallow: no deeper state of its electron was found, and a hydrogen-like model with a calculated band mass of 0.13 free-electron masses binds it by roughly 0.015 eV. No negative state was found to be stable in the gap (though the crossing (+1/−1) lies only 0.24 eV inside the conduction band).", "Counting from the valence-band top, the study from r²SCAN+rVV10's energies, in the same gap, has (+1/0) shallow, about 0.015 eV from the conduction-band bottom by a hydrogen-like model.", "At a charge of +1, it has 1 Si at 1.61 Å, where Te had 1 Si at 2.53 Å, 2 Ag at 2.75 to 2.78 Å and 1 Cd at 2.83 Å (of which 2 Ag are now 3.96 to 4.05 Å away and 1 Cd is now 3.98 Å away), and lies 1.0 Å off the site, and one Ag atom has moved 0.8 Å away from the defect's site."], "on_the_method": {"known_error": "Twenty donors' levels were 0.13 eV from measured ones on average, but the eight deeper than 0.1 eV were 0.3 off and the worst 1.2."}}, "run_times": {"this_property": ["Our DFT code, r²SCAN single point, 2 runs (8 atoms): 10 s (48 k-points) and 22 s (200 k-points) on 4 vCPUs.", "Our DFT code, r²SCAN single point with band energies, 3 runs (8 atoms, 96 k-points): from 16 s (bands at 17 k-points) to 44 s (bands at 180 k-points) on 4 vCPUs, summing to 96 s.", "Our DFT code, HSE06 single point with band energies (8 atoms, 75 k-points, bands at 2 k-points): 2.4 min on 16 vCPUs (AMD EPYC).", "Our DFT code, HSE06 single point (8 atoms, 75 k-points): 1.8 min on 16 vCPUs (AMD EPYC).", "Our DFT code, r²SCAN single point with band energies (8 atoms, 100 k-points, bands at 4 k-points): 16 s on 4 vCPUs (AMD EPYC).", "Our DFT code, r²SCAN DFPT Γ-point phonons, permittivity and Born charges with their ground state (8 atoms, 96 k-points, 648-point k-mesh for the density and further k-points of its own for the field's response): 3.2 min on 16 vCPUs (AMD EPYC).", "pydefect, finite-size charge corrections, 13 runs: 2 s each on 4 vCPUs, summing to 26 s.", "Its runs, timed or not, include those on the perfect crystal, and the semilocal search for the defect's structures."]}}